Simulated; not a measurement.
{"formula": "DyIrSi", "space_group": "Pnma", "property": "orbital make-up of the electronic states", "method": {"name": "r²SCAN, with Löwdin's projections of the states", "program": "our DFT code", "known_error": "In our tests on 61 crystals, our DFT code and VASP agreed within 0.05 eV on a centre and 1 point on a share nine times in ten, but another choice of orbitals often changes a share by 10 to 60% of itself, and typically moves a centre by 0.1 eV, or by 0.3 for an early metal's d and 0.7 for a metal's p."}, "notes": ["Our DFT code projects the states on free atoms' orbitals, made orthogonal by Löwdin's method, and our own script averages over energy, so counts and shares are approximate.", "A shell's centre is the mean energy of the middle 80% of its filled states, over all its element's atoms, and its marks are the means around their 10% and 90% points. Its count includes its share of the bonds, so a formally empty shell has one too.", "Energies are from the Fermi level, and states are counted down to −12 eV, or −17 for Dy 5d and Si 3p. A shell may have gaps between its marks, so its centre is a mean and needn't be a level. Weight in a distant band can pull a mark far out, and the centre too.", "Densities of states are of both spins, and are converged to about 5%, except beside narrow peaks and in dips. Those at the Fermi level are averaged over about 0.1 eV, so beside a steep edge they take in its tail.", "The rest of the states lies in shells that aren't named, such as most elements' outer s, or in no orbital, as between the atoms. Most metals' empty p shells aren't projected on, so their neighbours' counts and shares take in part of that weight.", "The d shell of Dy is wide enough to take in part of the neighbours' states, so its weight in the filled states and at the Fermi level can be too high.", "These states are calculated without spin–orbit coupling, which would split Ir 5d.", "The remaining notes are on the crystal's structure and ground state.", "Dy is calculated as trivalent, with its 4f electrons held in the core, so their moment and levels are left out. Its PAW file is pslibrary's, regenerated with an added f projector that was set by agreement with VASP.", "The ground state's values with spin–orbit coupling are our DFT code's without it, plus the changes that VASP finds in r²SCAN, since our DFT code can't add it with our PAW files that hold 4f electrons in the core."], "structure": {"cell": {"a": 6.856, "b": 4.228, "c": 7.361}, "sites": [["Dy", "4c", -0.0013, 0.25, 0.1869], ["Ir", "4c", 0.1553, 0.25, 0.5675], ["Si", "4c", 0.2999, 0.25, 0.8907]], "relaxed_in": "r²SCAN", "starting_structure": "a measured one from the Crystallography Open Database"}, "values": {"filled_shells": {"Dy 5d": {"electrons_per_atom": 2.3, "centre_eV": -2.91, "lower_mark_eV": -7.5, "upper_mark_eV": -0.5}, "Ir 5d": {"electrons_per_atom": 8.0, "centre_eV": -3.22, "lower_mark_eV": -5.3, "upper_mark_eV": -1.4}, "Si 3p": {"electrons_per_atom": 2.9, "centre_eV": -3.72, "lower_mark_eV": -5.9, "upper_mark_eV": -0.8}}, "states_at_the_fermi_level_per_eV_per_atom": 0.34, "mean_states_per_eV_per_atom_in_ranges_from_the_fermi_level": {"−1.5 to 0 eV": 0.54, "−0.3 to 0 eV": 0.4, "0 to 0.3 eV": 0.37, "0 to 1.5 eV": 0.45}, "shares_at_the_fermi_level_percent": {"Dy 5d": 37, "Ir 5d": 30, "Si 3p": 21, "the rest": 11}, "states_at_the_fermi_level_per_eV_per_atom_of_its_element": {"Dy 5d": 0.39, "Ir 5d": 0.31, "Si 3p": 0.22}}, "ground_state": {"method": "r²SCAN", "program": "our DFT code", "energy_above_hull_meV_per_atom": 0, "magnetic_order_without_4f_moments": "none"}, "notes_on_the_results": {"notes": ["Within 1.5 eV of the Fermi level the density of states, per eV and atom and averaged over about 0.1 eV, is highest (0.82) at −0.95 eV. Within 1.5 eV of the Fermi level it is lowest (0.34) at +0.35 eV."]}, "run_times": {"this_property": ["Our DFT code, r²SCAN single point with density of states (12 atoms, 225 k-points, 1,440-point k-mesh for the density of states): 25 s on 16 vCPUs (AMD EPYC)."]}}